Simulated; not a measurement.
{"subject": "Diffusion of one Mg adatom at a close-packed step of Au(100)", "series": ["Adatoms at a close-packed step of Au(100), in which the adatom changes", "Mg adatoms at a close-packed step of metals' fcc (100) faces, in which the substrate's metal changes"], "substrate": "The cell has Au₈₀ and one adatom, in 11.60 × 13.29 Å at 84°, and is 24.1 Å high. It was cut from the fcc crystal (a = 4.101 Å in r²SCAN+rVV10), with close-packed rows along x, and its lowest 40 atoms are held. The slab is the vicinal (9 1 1) face, whose straight steps have no kinks and lie only four or five rows apart. The clean slab was relaxed in each semilocal method, also from one random shake, which found nothing lower by over 0.02 eV. No other reconstruction was tried, whatever the real face does.", "method": {"r²SCAN+rVV10": "Plane-wave PAW in the DFT code, with a cutoff of 450 eV (the middle of a smooth one), 3 × 3 k-points centred on Γ, Gaussian smearing of 0.15 eV extrapolated to zero, and a dipole correction. Sites and saddles were run without spin, unless a test of each found a lower magnetic state. Each site and saddle is converged to 0.03 eV/Å on DFT's own forces, and each saddle's DFT curvature along its path is negative or nearly zero, unless a doubt says otherwise. Forces had an SCF tolerance of 1e-6 eV an atom, which is looser than the default. Each energy had the default, and the program's search for lower electronic states.", "PBEsol": "Converged in the same way at its own lattice constant (-0.4%), with a cutoff of 420 eV. Its points began at r²SCAN+rVV10's, and it had no search of its own for other sites or paths.", "RPBE": "Converged in the same way at its own lattice constant (+2.4%), with a cutoff of 420 eV. Its points began at r²SCAN+rVV10's, and it had no search of its own for other sites or paths.", "search": "The learned potential PET-MAD-S v1.6.0 and then PET-OMAD-S v1.0.0, corrected to this case's 26 r²SCAN+rVV10 points, proposed the structures. From 19 unlike places it found 4 sites and traced 6 paths between sites, and 1 exchange with one surface atom, of which DFT followed the lowest if it came within about 0.6 eV of the hops. Every energy here is DFT's, but which sites a saddle joins, and the stability of each point in other directions, rest on that corrected potential.", "left_out": "The energies have no zero-point or thermal part, and no spin–orbit coupling. The cell is neutral, and the surface has no defects but those named."}, "known_errors": ["Against 5 measured barriers along steps, r²SCAN+rVV10's median error is 35% (0.27 eV), and against 10 measured Ehrlich–Schwoebel barriers it is 0.15 eV (120% of their mean size), with 0.68 eV the worst. PBEsol's are 39% and 136%, and RPBE's 30% and 98%. Always guessing the median measured value would err by 18% and 0.05 eV (44%), so both miss our marks. It was noticed afterwards that one measured descent probably counts from a trap at the step's brink. Counted so, r²SCAN+rVV10's median error falls to 0.10 eV (85%), which still misses. Real steps have kinks, at which descent can be easier. On flat faces, mostly of metals, r²SCAN+rVV10's barriers have a median error of 26% against 87 measurements, which misses our mark of 20%.", "Against 26 measured adsorption energies of metal atoms, nearly all on metals, r²SCAN+rVV10's median error is 26% (0.53 eV; always guessing the measured median gives 15%), and it binds too strongly in 21. That misses our mark of 10%.", "A harder search from other starts, begun on another potential, was made for 7 random cases of this sort (1 slower one had not ended, and may do worse). It changed none of 27 barriers by over 0.03 eV, and 1 more had a value in only one of the searches. Rearranged structures are only met by chance, and it met one over 0.1 eV below the usual search's lowest in none of those cases.", "In 4 random cases at steps, one more layer with a finer k-mesh and more vacuum changed barriers by a mean of 0.02 eV (4% of their mean size) and at most 0.05 eV, and adsorption energies by a mean of 0.01 eV (1% or less of their mean size) and at most 0.01 eV. It changed one case's Ehrlich–Schwoebel barriers by more, from +0.09 to -0.06 eV by a hop, and from -0.07 to -0.16 by exchange. Wider terraces weren't tried. "], "meanings": "An adsorption energy is from the clean slab and the free atom, and is negative where the atom binds. The terrace's hop runs along the step, between the first and second rows behind the edge's own. A barrier for descending counts from the lowest site at the brink, or from the terrace's if the brink has none. An Ehrlich–Schwoebel barrier is the descent's saddle less that of the terrace's hop. In an exchange the adatom takes the place of an atom of the edge, and pushes it out to the step's foot. Exchange on the terrace and along the foot isn't covered, though on some (100) faces it is the terrace's easier move.", "energies_eV": {"barrier for hopping on the terrace": {"r²SCAN+rVV10": 0.709, "PBEsol": 0.688, "RPBE": 0.641}, "barrier for hopping along the step's foot": {"r²SCAN+rVV10": 0.437, "PBEsol": 0.443, "RPBE": 0.392}, "barrier for descending by a hop": {"r²SCAN+rVV10": 0.913, "PBEsol": 0.899, "RPBE": 0.795}, "Ehrlich–Schwoebel barrier, by a hop": {"r²SCAN+rVV10": 0.284, "PBEsol": 0.285, "RPBE": 0.203}, "barrier for descending by exchange": {"r²SCAN+rVV10": 0.325, "PBEsol": 0.393, "RPBE": 0.126}, "Ehrlich–Schwoebel barrier, by exchange": {"r²SCAN+rVV10": -0.303, "PBEsol": -0.221, "RPBE": -0.465}, "energy at the step's foot, from the terrace": {"r²SCAN+rVV10": -0.268, "PBEsol": -0.277, "RPBE": -0.224}, "adsorption energy at the step's foot": {"r²SCAN+rVV10": -3.11, "PBEsol": -3.034, "RPBE": -2.295}}, "agreement_between_methods": ["The barrier for hopping along the step's foot spans 0.051 eV among these 3 methods, or 12% of their mean size.", "The adsorption energy at the step's foot spans 0.815 eV among these 3 methods, or 29% of their mean size.", "Of descent by a hop and descent by exchange, descent by exchange is lower in r²SCAN+rVV10, PBEsol and RPBE.", "They agree on the sign of each energy that more than one of them gives."], "rates_per_second": {"about": "At 25, 100, 250 and 400 °C, for crossing one copy of that saddle from the site that its barrier counts from, by transition-state theory with no tunnelling or recrossing. Every method takes r²SCAN+rVV10's prefactors, which treat the adatom alone, on a held slab, as a quantum harmonic oscillator. The prefactors haven't been checked against measurements, and an error of 0.1 eV in a barrier changes a rate 49-fold at 25 °C and 5.6-fold at 400 °C.", "hopping on the terrace": {"prefactor": "6.4e12, 6.3e12, 6.3e12, 6.2e12 (from vibrations of 5.9, 6.3 and 7.1 THz at the site, and 5.6 and 7.7 THz across the saddle)", "r²SCAN+rVV10": "6.7e0, 1.7e3, 9.3e5, 3.1e7", "PBEsol": "1.5e1, 3.2e3, 1.5e6, 4.4e7", "RPBE": "9.4e1, 1.4e4, 4.2e6, 9.9e7", "fastest_over_slowest": "14, 8.3, 4.5, 3.2"}, "hopping along the step's foot": {"prefactor": "5.8e12, 5.7e12, 5.7e12, 5.7e12 (from vibrations of 5.5, 6.0 and 7.0 THz at the site, and 5.2 and 7.9 THz across the saddle)", "r²SCAN+rVV10": "2.4e5, 7.2e6, 3.5e8, 3.0e9", "PBEsol": "1.9e5, 6.0e6, 3.1e8, 2.7e9", "RPBE": "1.4e6, 2.9e7, 9.5e8, 6.6e9", "fastest_over_slowest": "7.3, 4.9, 3.1, 2.4"}, "descending by a hop": {"prefactor": "7.1e12, 7.0e12, 6.9e12, 6.9e12 (from vibrations of 6.1, 6.2 and 7.1 THz at the site, and 5.5 and 7.2 THz across the saddle)", "r²SCAN+rVV10": "2.6e-3, 3.3e0, 1.1e4, 1.0e6", "PBEsol": "4.5e-3, 5.1e0, 1.5e4, 1.3e6", "RPBE": "2.6e-1, 1.3e2, 1.5e5, 7.7e6", "fastest_over_slowest": "99, 39, 14, 7.6"}, "descending by exchange": {"prefactor": "6.4e12, 6.3e12, 6.3e12, 6.2e12 (assumed to be that for hopping on the terrace, so these rates may be tenfold off or more)", "note": "The barrier is under 3 kT from 250 °C in RPBE. The motion is then no longer by separate hops, and the rate is only a scale.", "r²SCAN+rVV10": "2.1e7, 2.6e8, 4.6e9, 2.3e10", "PBEsol": "1.5e6, 3.1e7, 1.0e9, 7.1e9", "RPBE": "4.8e10, 1.3e11, 3.8e11, 7.1e11", "fastest_over_slowest": "3.3e4, 4.0e3, 3.7e2, 1.0e2"}}, "sites_and_saddles_in_r²SCAN+rVV10": {"terrace site": {"nearest_neighbours_A": "1 Au at 2.62, 3 Au at 2.63", "distance_beyond_the_edge's_row_A": -4.26, "height_over_the_edge's_row_A": 1.75, "most_displaced_atom_of_the_slab": "Au, by 0.12 Å", "adatom's_Bader_charge_e": 1.45, "adatom's_Hirshfeld_moment_muB": 0.0, "change_in_the_work_function_eV": -0.53, "atoms_around_the_adatom_A": "Mg 0.00 0.00 0.00; Au -1.53 -1.23 -1.74; Au 1.53 1.67 -1.32; Au 1.53 -1.23 -1.74; Au -1.54 1.67 -1.32; Au 0.00 0.55 -3.59"}, "saddle on the terrace": {"energy_over_the_terrace_site_eV": 0.709, "nearest_neighbours_A": "2 Au at 2.53", "distance_beyond_the_edge's_row_A": -4.26, "height_over_the_edge's_row_A": 2.14, "most_displaced_atom_of_the_slab": "Au, by 0.12 Å", "adatom's_Bader_charge_e": 1.21, "adatom's_Hirshfeld_moment_muB": 0.0, "change_in_the_work_function_eV": -0.65, "adatom's_rough_share_of_the_motion_along_the_path": 0.94, "atoms_around_the_adatom_A": "Mg 0.00 0.00 0.00; Au 0.00 -1.25 -2.20; Au 0.00 1.82 -1.76; Au -2.88 -1.12 -2.15; Au 2.88 1.69 -1.74; Au 2.88 -1.13 -2.15; Au -2.88 1.70 -1.75"}, "site at the brink": {"energy_over_the_terrace_site_eV": 0.08, "nearest_neighbours_A": "2 Au at 2.61, 2 Au at 2.64", "distance_beyond_the_edge's_row_A": -1.4, "height_over_the_edge's_row_A": 1.66, "most_displaced_atom_of_the_slab": "Au, by 0.15 Å", "adatom's_Bader_charge_e": 1.45, "adatom's_Hirshfeld_moment_muB": 0.0, "change_in_the_work_function_eV": -0.58, "atoms_around_the_adatom_A": "Mg 0.00 0.00 0.00; Au -1.53 -1.29 -1.67; Au 1.54 -1.29 -1.67; Au 1.49 1.68 -1.38; Au -1.49 1.69 -1.39; Au 0.00 0.61 -3.57"}, "saddle of the descent by a hop": {"energy_over_the_terrace_site_eV": 0.993, "nearest_neighbours_A": "2 Au at 2.54", "distance_beyond_the_edge's_row_A": 0.58, "height_over_the_edge's_row_A": 1.95, "most_displaced_atom_of_the_slab": "Au, by 0.14 Å", "adatom's_Bader_charge_e": 1.15, "adatom's_Hirshfeld_moment_muB": 0.0, "change_in_the_work_function_eV": -0.75, "adatom's_rough_share_of_the_motion_along_the_path": 0.98, "atoms_around_the_adatom_A": "Mg 0.00 0.00 0.00; Au -1.57 -0.29 -1.97; Au 1.58 -0.28 -1.97; Au 0.00 1.66 -3.44; Au 1.46 -3.11 -2.34; Au -1.45 -3.12 -2.34"}, "saddle of the descent by exchange": {"energy_over_the_terrace_site_eV": 0.406, "nearest_neighbours_A": "1 Au at 2.54, 1 Au at 2.55, 1 Au at 2.64, 1 Au at 2.79, 1 Au at 2.98", "distance_beyond_the_edge's_row_A": -1.03, "height_over_the_edge's_row_A": 1.06, "most_displaced_atom_of_the_slab": "Au, by 1.18 Å, with its neighbours 1 Mg at 2.54, 1 Au at 2.68, 1 Au at 2.77, 1 Au at 2.80 Å", "adatom's_Bader_charge_e": 1.53, "adatom's_Hirshfeld_moment_muB": 0.0, "change_in_the_work_function_eV": -0.3, "adatom's_rough_share_of_the_motion_along_the_path": 0.45, "atoms_around_the_adatom_A": "Mg 0.00 0.00 0.00; Au -1.19 2.21 -0.38; Au -1.04 -2.00 -1.20; Au 2.19 1.19 -0.85; Au 1.91 -1.67 -1.16; Au 0.52 0.15 -2.94; Au -2.26 0.11 -2.92; Au 0.59 3.03 -2.34; Au -3.77 1.24 -0.87"}, "site at the step's foot": {"energy_over_the_terrace_site_eV": -0.268, "nearest_neighbours_A": "2 Au at 2.66, 2 Au at 2.70, 1 Au at 2.82", "distance_beyond_the_edge's_row_A": 2.98, "height_over_the_edge's_row_A": -0.12, "most_displaced_atom_of_the_slab": "Au, by 0.17 Å", "adatom's_Bader_charge_e": 1.51, "adatom's_Hirshfeld_moment_muB": 0.0, "change_in_the_work_function_eV": -0.36, "atoms_around_the_adatom_A": "Mg 0.00 0.00 0.00; Au 1.57 -1.03 -1.88; Au -1.58 -1.03 -1.88; Au 1.46 1.81 -1.38; Au -1.47 1.80 -1.38; Au 0.00 -2.80 -0.33; Au 0.00 0.58 -3.73; Au 2.92 -2.98 -0.32; Au -2.92 -2.98 -0.33"}, "saddle along the step's foot": {"energy_over_the_terrace_site_eV": 0.169, "nearest_neighbours_A": "1 Au at 2.54, 1 Au at 2.71, 1 Au at 2.82, 1 Au at 2.83", "distance_beyond_the_edge's_row_A": 2.56, "height_over_the_edge's_row_A": 0.27, "most_displaced_atom_of_the_slab": "Au, by 0.38 Å", "adatom's_Bader_charge_e": 1.45, "adatom's_Hirshfeld_moment_muB": 0.0, "change_in_the_work_function_eV": -0.42, "adatom's_rough_share_of_the_motion_along_the_path": 0.92, "atoms_around_the_adatom_A": "Mg 0.00 0.00 0.00; Au -0.01 -0.61 -2.47; Au -0.01 2.18 -1.61; Au 1.42 -2.36 -0.61; Au -1.43 -2.36 -0.61; Au 2.92 -0.48 -2.09; Au -2.93 -0.48 -2.09; Au 2.87 2.29 -1.77; Au -2.89 2.29 -1.77"}}, "clean_surface": {"work_function_eV": {"r²SCAN+rVV10": 5.13, "PBEsol": 5.18, "RPBE": 4.89}}, "free_atom": {"moment_muB": {"r²SCAN+rVV10": 0.0, "PBEsol": 0.0, "RPBE": 0.0}}, "run_times": ["r²SCAN+rVV10 relaxation of a bulk metal in the DFT code (1 atoms): 8 s on 8 vCPUs (AMD EPYC).", "r²SCAN+rVV10 relaxation of a clean slab (80 atoms): 1,035 s on 16 vCPUs (AMD EPYC 9755).", "search for sites and paths on the learned potential PET-MAD-S v1.6.0 (81 atoms): 597 s on 8 vCPUs (AMD EPYC).", "r²SCAN+rVV10 single points that steer the search in the DFT code, 5 runs (81 atoms): 10 to 23 s each on one H100.", "search for sites and paths on the learned potential PET-OMAD-S v1.0.0, corrected to the DFT points so far, 3 runs (81 atoms): 95 to 237 s each on 8 vCPUs (AMD EPYC, Intel Xeon).", "r²SCAN+rVV10 points that settle a minimum, and its search for lower states, in the DFT code, 3 runs (81 atoms): 37 to 42 s each on one H100.", "r²SCAN+rVV10 points that settle a saddle, and its search for lower states, in the DFT code, 4 runs (81 atoms): 42 to 83 s each on one H100.", "r²SCAN+rVV10 single point of a clean slab, with the search for lower states, in the DFT code (80 atoms): 721 s on 16 vCPUs (AMD EPYC).", "r²SCAN+rVV10 states of a free atom in the DFT code (1 atoms): 36 s on 8 vCPUs (AMD EPYC).", "r²SCAN+rVV10 single points for the adatom's vibrations in the DFT code, 6 runs (81 atoms): 24 to 41 s each on one H100.", "PBEsol relaxation of a bulk metal in the DFT code (1 atoms): 7 s on 8 vCPUs (AMD EPYC).", "PBEsol relaxation of a clean slab, 2 runs (80 atoms): 87 to 817 s each on 16 vCPUs (Intel Xeon 6975P-C, Intel Xeon Platinum 8488C).", "PBEsol single point of a clean slab, with the search for lower states, in the DFT code (80 atoms): 424 s on 16 vCPUs (Intel Xeon 6975P-C).", "PBEsol states of a free atom in the DFT code (1 atoms): 6 s on 8 vCPUs (AMD EPYC).", "PBEsol points that settle a minimum, and its search for lower states, in the DFT code, 3 runs (81 atoms): 25 to 30 s each on one H100.", "PBEsol points that settle a saddle, and its search for lower states, in the DFT code, 4 runs (81 atoms): 28 to 37 s each on one H100.", "RPBE relaxation of a bulk metal in the DFT code (1 atoms): 7 s on 8 vCPUs (AMD EPYC).", "RPBE relaxation of a clean slab, 2 runs (80 atoms): 122 to 603 s each on 16 vCPUs (AMD EPYC 9755).", "RPBE single point of a clean slab, with the search for lower states, in the DFT code (80 atoms): 672 s on 16 vCPUs (AMD EPYC 9755).", "RPBE states of a free atom in the DFT code (1 atoms): 7 s on 8 vCPUs (AMD EPYC).", "RPBE points that settle a minimum, and its search for lower states, in the DFT code, 3 runs (81 atoms): 29 to 34 s each on one H100.", "RPBE points that settle a saddle, and its search for lower states, in the DFT code, 4 runs (81 atoms): 29 to 41 s each on one H100."]}